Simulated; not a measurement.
{"formula": "Sr6Au2O", "space_group": "P2_1/c", "property": "plasma frequency and Fermi velocity", "method": {"name": "r²SCAN", "program": "The DFT code and BoltzTraP2 26.3.1", "known_error": "In our tests on 28 metals, its plasma frequencies missed the measured ones by 13% in the median and were mostly too high, most of all in the magnets Fe and FeSn, at 1.7 and 2.6 times the measured."}, "notes": ["BoltzTraP2 interpolated the bands from 708 irreducible k-points. The sums over the Fermi surface are at 300 K, without spin–orbit coupling. The plasma frequency is Drude's, unscreened. All electrons are taken to have one mean free path λ, which isn't calculated. Correlations that make electrons heavier are left out."], "values": {"plasma_frequency_eV": 1.96, "rms_fermi_velocity_1e5_m_per_s": 2.79, "resistivity_times_mean_free_path_1e-16_ohm_m2": 38.8, "lowest_plasma_frequency_eV": 1.74, "highest_plasma_frequency_eV": 2.08, "resistivity_times_mean_free_path_along_best_axis_1e-16_ohm_m2": 34.6, "resistivity_times_mean_free_path_along_worst_axis_1e-16_ohm_m2": 47.4}, "structure": {"cell": {"a": 7.201, "b": 8.069, "c": 12.313, "beta": 123.38}, "sites": [["Sr", "4e", 0.1099, 0.0337, 0.2347], ["Sr", "4e", 0.2198, 0.6992, 0.0625], ["Sr", "4e", 0.359, 0.1647, 0.0567], ["Au", "4e", 0.2955, 0.1081, 0.7555], ["O", "2a", 0, 0, 0]], "relaxed_in": "r²SCAN", "starting_structure": "a calculated one from the Alexandria database"}, "ground_state": {"method": "r²SCAN", "program": "dft", "energy_above_hull_meV_per_atom": 50, "magnetic_order": "none"}, "notes_on_the_results": {"notes": ["The plasma frequency is 2.08 eV along b, 2.04 at 6° from a and 1.74 at 6° from the normal to the ab plane, with a root mean square of 1.96. On their own k-mesh, these sums have 0.63 states per eV and atom at the Fermi level.", "The resistivity times λ is 34.6 × 10⁻¹⁶ Ω m² along b, 36.4 at 5° from a and 47.4 at 5° from the normal to the ab plane, with a harmonic mean of 38.8."]}, "run_times": {"this_property": ["r²SCAN single point with band energies, 7 runs (18 atoms, 80 k-points): from 46 s (bands at 44 k-points) to 1.8 min (bands at 708 k-points) on 16 vCPUs, summing to 8.1 min.", "BoltzTraP2, band interpolation and Boltzmann transport, 4 runs (18 atoms, 9 bands): from 2 s (44 irreducible k-points) to 3 s (708 irreducible k-points) on 4 vCPUs (AMD EPYC), summing to 9 s.", "Together these used 2.2 vCPU-hours."]}}